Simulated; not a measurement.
{"reaction": "WCl5(OH2) → WCl5 + H2O", "what": "Loss of OH2 from aquapentachlorotungsten as a neutral molecule, in the gas", "ligands": {"OH2": "aqua"}, "about": "Each species is calculated as one uncharged molecule in vacuum, in its lowest form found, whatever its form in a real solid, liquid or vapour. Molecules are chosen to fill series, and some have never been made.", "series": ["Loss of OH2 from MCl5(OH2) as a neutral molecule, in the gas", "Loss of L from WCl5L as a neutral molecule, in the gas"], "method": {"program": "The DFT code, in Gaussian basis sets, with all electrons and scalar relativity (X2C).", "structures": "Shapes, conformers and spins were searched with the learned potential OrbMol-v2. The lowest few of each spin were then relaxed in PBE0-D3(BJ), which also gave the harmonic vibrations. That used x2c-TZVPPall on C and H, and the energies' basis on other atoms.", "energies": "Single points on those structures, each with a search for lower electronic states, in x2c-TZVPPall (quadruple zeta from K on) with added diffuse functions, and with no counterpoise correction. Open shells are unrestricted, and so is a singlet where that lowers it. Each species has the spin that is lowest in ωB97M-V, which is the main method. ωB97M(2) is a double hybrid. Its second-order term can fail badly for a partly filled d shell, above all in the first row.", "CCSD(T)": "On restricted Hartree–Fock orbitals, in x2c-TZVPPall, plus MP2's change on going to x2c-QZVPPall with added diffuse functions. Hf to Hg instead have cc-pwCVTZ-PP and cc-pwCVQZ-PP, with core potentials. The valence is correlated, with any shells just under it, and the rest is frozen. It isn't extrapolated to a complete basis.", "thermal_terms": "An ideal gas at 1 bar, of rigid rotors with PBE0-D3(BJ)'s unscaled harmonic vibrations. The entropy of modes under about 100 cm⁻¹ is damped by Grimme's formula. Only one conformer counts, so entropies and free energies of floppy molecules are rough. All the methods share these terms, and the spin–orbit shift.", "charges_and_bond_orders": "Intrinsic charges and spin populations come from the DFT code's own form of intrinsic atomic orbitals, and bond orders are Wiberg–Mayer indices in similar orbitals.", "spin_orbit_coupling": "Its shift is that of self-consistent two-component PBE0, in a triple-zeta basis with spin–orbit core potentials on heavy atoms. A light degenerate radical has its first-order lowering instead, and a free F, Cl or Br atom has its hydride's shift plus that lowering (an atom's from the DFT code's built-in PBE atom)."}, "check_against_measurements": "On 25 measured binding enthalpies of neutral ligands (mostly CO on transition metals, and amines and ethers on group 13), ωB97M-V is off by a mean of 13 kJ/mol (12%), and misses the marks that were set beforehand. Its changes between like molecules are 52% off, and 23 of the 27 clear ones have the right sign. The other methods' mean errors are PBE0-D3(BJ) 14% (a miss), r²SCAN-D4 17% (a miss), ωB97M(2) 27% (a miss), CCSD(T) 9.9% on 18. CCSD(T)'s leaves out 2 cases with a free Cu atom or opposed spins, withheld by a rule made after this check showed that such values can be far off.", "check_of_the_search": "Of 139 random reactions that were searched again, with 2.5 times the effort and other random starts, 0 of 263 species and 2 of 32 saddles came out over 4 kJ/mol lower. The largest fall in a barrier was 41 kJ/mol (13%). The reaction enthalpies moved by a mean of 0.1 kJ/mol (0.04%). That leaves out 1 whose repeat hadn't ended.", "doubts": ["WCl5 has a degenerate ground state, whose spin–orbit lowering (about 13 kJ/mol to first order) is treated only roughly, and may be missed in part or wholly. Every method shares that error."], "products_less_reactants": {"enthalpy_at_298_K_kJ_per_mol": {"ωB97M-V": 61.9, "PBE0-D3(BJ)": 57.1, "r²SCAN-D4": 61.2, "ωB97M(2)": 62.0, "CCSD(T)": 57.7}, "agreement": "The 5 values agree on its sign. They span 5 kJ/mol, or 8% of ωB97M-V's.", "its_parts_kJ_per_mol": {"ωB97M-V electronic energy": 71.5, "spin–orbit shift": -2.0, "PBE0-D3(BJ) zero-point energy": -10.2, "heating to 298 K": 2.6}, "PBE0-D3(BJ)_entropy_at_298_K_J_per_mol_K": 122, "ωB97M-V_Gibbs_energy_at_1_bar_kJ_per_mol": {"298 K": 26, "500 K": 1, "700 K": -23}, "D3(BJ)_dispersion's_part_of_PBE0's_value_kJ_per_mol": 10.4}, "the_broken_bond_in_PBE0-D3(BJ)": {"ligand": "OH2", "distances_Å": {"W–O": 2.248}, "bond_order": 0.29, "relaxed_force_constant_N_per_m": 84, "ligand's_intrinsic_charge_e": 0.16, "ligand's_Bader_charge_e": 0.08, "electronic_energy_to_part_the_unrelaxed_fragments_kJ_per_mol": 110, "their_relaxation_afterwards_kJ_per_mol": {"the rest": -42, "the ligand": -1}}, "ceilings_on_the_rate": {"method": "A rough ceiling, as no path was searched: the equilibrium constant, times the rate at which the two products would rejoin if every collision of hard spheres 5 Å across did so, and at most kT/h. A barrier to rejoining, a change of spin or the need to line up makes the real rate lower, perhaps by powers of ten. It's the forward rate alone, in the high-pressure limit, so a small molecule at a reactor's pressure can be far slower, and a surface far faster. The rates aren't checked against measurements, and an error of 10 kJ/mol changes one 8-fold at 300 °C. The methods share their entropies, whose error can be tenfold too, and isn't in the spread.", "200 °C": {"log10_of_the_rate_per_s": {"ωB97M-V": 9.5, "PBE0-D3(BJ)": 10.1, "r²SCAN-D4": 9.6, "ωB97M(2)": 9.5, "CCSD(T)": 10.0}, "spread_across_methods_in_powers_of_ten": 0.5, "in_ωB97M-V": {"set_by": "the products' parting", "ΔH_kJ_per_mol": 60, "log10_of_the_prefactor_of_exp(−ΔH/RT)_per_s": 16.2}}, "300 °C": {"log10_of_the_rate_per_s": {"ωB97M-V": 10.7, "PBE0-D3(BJ)": 11.1, "r²SCAN-D4": 10.7, "ωB97M(2)": 10.7, "CCSD(T)": 11.0}, "spread_across_methods_in_powers_of_ten": 0.4, "in_ωB97M-V": {"set_by": "the products' parting", "ΔH_kJ_per_mol": 59, "log10_of_the_prefactor_of_exp(−ΔH/RT)_per_s": 16.1}}, "400 °C": {"log10_of_the_rate_per_s": {"ωB97M-V": 11.5, "PBE0-D3(BJ)": 11.8, "r²SCAN-D4": 11.5, "ωB97M(2)": 11.4, "CCSD(T)": 11.8}, "spread_across_methods_in_powers_of_ten": 0.4, "in_ωB97M-V": {"set_by": "the products' parting", "ΔH_kJ_per_mol": 58, "log10_of_the_prefactor_of_exp(−ΔH/RT)_per_s": 15.9}}}, "species": [{"species": "WCl5(OH2)", "name": "aquapentachlorotungsten", "formula": "H2Cl5OW", "spin": "doublet", "⟨S²⟩_in_ωB97M-V": 0.755, "starts_relaxed": {"by the learned potential": 40, "by DFT, until clearly higher": 2}, "in_PBE0-D3(BJ)": {"bonds_to_the_centre": [{"ligand": "Cl", "count": 1, "distances_Å": {"W–Cl": 2.297}, "bond_order": 0.9, "relaxed_force_constant_N_per_m": 204, "ligand's_intrinsic_charge_e": -0.3}, {"ligand": "Cl", "count": 2, "distances_Å": {"W–Cl": 2.32}, "bond_order": 0.82, "relaxed_force_constant_N_per_m": 144, "ligand's_intrinsic_charge_e": -0.36}, {"ligand": "Cl", "count": 1, "distances_Å": {"W–Cl": 2.235}, "bond_order": 1.08, "relaxed_force_constant_N_per_m": 265, "ligand's_intrinsic_charge_e": -0.2}, {"ligand": "Cl", "count": 1, "distances_Å": {"W–Cl": 2.26}, "bond_order": 1.0, "relaxed_force_constant_N_per_m": 221, "ligand's_intrinsic_charge_e": -0.23}, {"ligand": "OH2", "count": 1, "distances_Å": {"W–O": 2.248}, "bond_order": 0.29, "relaxed_force_constant_N_per_m": 84, "ligand's_intrinsic_charge_e": 0.16}], "angles_degrees": {"Cl–W–Cl": [89, 90, 95, 97, 101, 163, 171], "Cl–W–O": [81, 82, 85, 177]}, "centre's_charge_e": {"intrinsic": 1.29, "Bader": 2.4}, "centre's_intrinsic_spin_population": 0.85, "dipole_moment_D": 3.71, "highest_filled_level_eV": -6.74, "orbital_gap_eV": 2.38, "zero_point_energy_kJ_per_mol": 83.8, "entropy_at_298_K_J_per_mol_K": 474, "strongest_harmonic_infrared_bands_[cm⁻¹,km/mol]": [[355, 162], [371, 127], [563, 269], [1604, 96], [3877, 102]], "atoms_Å": "W 0.000 0.000 0.000; Cl -1.066 -1.948 -0.589; Cl -0.190 -0.613 2.229; Cl 2.089 -0.766 -0.215; Cl 0.401 2.130 0.639; Cl -0.162 0.711 -2.202; O -2.134 0.681 0.190; H -2.598 0.144 0.843; H -2.591 0.585 -0.654"}}, {"species": "WCl5", "name": "tungsten pentachloride", "formula": "Cl5W", "spin": "doublet", "⟨S²⟩_in_ωB97M-V": 0.755, "starts_relaxed": {"by the learned potential": 16, "by DFT, until clearly higher": 6}, "in_PBE0-D3(BJ)": {"bonds_to_the_centre": [{"ligand": "Cl", "count": 2, "distances_Å": {"W–Cl": 2.3}, "bond_order": 0.88, "relaxed_force_constant_N_per_m": 226, "ligand's_intrinsic_charge_e": -0.32}, {"ligand": "Cl", "count": 2, "distances_Å": {"W–Cl": 2.233}, "bond_order": 1.04, "relaxed_force_constant_N_per_m": 250, "ligand's_intrinsic_charge_e": -0.21}, {"ligand": "Cl", "count": 1, "distances_Å": {"W–Cl": 2.219}, "bond_order": 1.07, "relaxed_force_constant_N_per_m": 264, "ligand's_intrinsic_charge_e": -0.18}], "angles_degrees": {"Cl–W–Cl": [89, 91, 116, 122, 177]}, "centre's_charge_e": {"intrinsic": 1.24, "Bader": 2.3}, "centre's_intrinsic_spin_population": 0.86, "dipole_moment_D": 0.67, "highest_filled_level_eV": -6.97, "orbital_gap_eV": 2.32, "zero_point_energy_kJ_per_mol": 17.0, "entropy_at_298_K_J_per_mol_K": 407, "strongest_harmonic_infrared_bands_[cm⁻¹,km/mol]": [[120, 22], [369, 156], [397, 149], [417, 9], [426, 81]], "atoms_Å": "W 0.000 0.000 0.000; Cl 0.737 0.326 -2.154; Cl -2.106 0.159 -0.725; Cl -0.787 -0.233 2.148; Cl 1.057 -1.947 0.122; Cl 0.979 1.917 0.596"}}, {"species": "H2O", "name": "water", "formula": "H2O", "smiles": "O", "spin": "singlet"}], "run_times": ["search over shapes, conformers and spins, with the learned potential OrbMol-v2, 3 runs (3 to 9 atoms): 13 to 39 s each on 4 vCPUs (AMD EPYC, Intel Xeon).", "PBE0-D3(BJ) relaxations and vibrations, in the DFT code (9 atoms): 1,927 s on 8 vCPUs (AMD EPYC).", "single points in four functionals, with PBE0's charges and bond orders, in the DFT code (9 atoms): 240 s on 8 vCPUs (AMD EPYC).", "PBE0-D3(BJ) relaxations and vibrations, in the DFT code, 2 runs (3 to 6 atoms): 7 to 1,772 s each on 4 vCPUs (AMD EPYC).", "single points in four functionals, with PBE0's charges and bond orders, in the DFT code, 2 runs (3 to 6 atoms): 13 to 186 s each on 4 vCPUs (AMD EPYC).", "PBE0 single points without and with spin–orbit coupling, in the DFT code, 3 runs (3 to 9 atoms): 3 to 176 s each on 4 vCPUs (AMD EPYC).", "CCSD(T) in a triple-zeta basis, and MP2 in a quadruple-zeta one, in the DFT code, in which at least one calculation stopped for want of memory (9 atoms): 216 s on 16 vCPUs (AMD EPYC).", "CCSD(T) in a triple-zeta basis, and MP2 in a quadruple-zeta one, in the DFT code (9 atoms): 1,214 s on 32 vCPUs (AMD EPYC).", "CCSD(T) in a triple-zeta basis, and MP2 in a quadruple-zeta one, in the DFT code (6 atoms): 639 s on 16 vCPUs (AMD EPYC).", "CCSD(T) in a triple-zeta basis, and MP2 in a quadruple-zeta one, in the DFT code (3 atoms): 3 s on 4 vCPUs (AMD EPYC).", "PBE0-D3(BJ) single points of the two unrelaxed fragments, in the DFT code (6 atoms): 47 s on 4 vCPUs (AMD EPYC)."]}